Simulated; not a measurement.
{"formula": "AgGaSe2", "space_group": "I-42d", "property": "point defect", "of": {"defect": "Ag on Ga's site"}, "method": {"name": "r²SCAN+rVV10 supercell at one k-point, searched from several starting structures in PBEsol, corrected for its size, and set against HSE06's band edges", "program": "VASP 6.6.1, with our DFT code for the band edges and the permittivity, and pydefect 0.10.1 for the correction"}, "notes": ["Charges from +2 to −4 were calculated, in a supercell of 48 atoms whose images lie 10.9 Å apart. There, at one mean-value k-point, away from Γ, VASP relaxed 22 defect structures with PBEsol, and then, with r²SCAN+rVV10, the best at each charge that the defect held. A relaxation stops, often at its first step in the second functional, once it is predicted to gain under 4 meV more in the first or 8 meV in the second, and that gain is counted. One that runs out of steps may have up to 50 meV left. The size correction (after Kumagai and Oba) uses a static permittivity of 10.4.", "The remaining notes are on the crystal's structure and ground state.", "r²SCAN+rVV10 puts Cu's and Ag's filled d levels too high, so such a compound's gap is typically 0.6 to 1.1 eV too narrow, and can close."], "caution": "Some of these results are doubtful; see the notes after them.", "structure": {"cell": {"a": 5.989, "c": 10.916}, "sites": [["Ag", "4a", 0, 0, 0], ["Ga", "4b", 0, 0, 0.5], ["Se", "8d", 0.2813, 0.25, 0.125]], "relaxed_in": "r²SCAN+rVV10", "starting_structure": "a calculated one from the Open Quantum Materials Database"}, "values": {"host_band_gap_eV": 1.44, "stable_charges": [0, -1, -2], "further_charges_may_be_stable": true, "transition_levels": [{"charges": "0/-1", "above_valence_band_eV": null, "below_conduction_band_eV": null}, {"charges": "-1/-2", "above_valence_band_eV": 1.05, "below_conduction_band_eV": 0.39}], "formation_energy_with_fermi_level_at_valence_band_top_eV": {"+1": 1.58, "0": null, "-1": 1.63, "-2": 2.67}, "formation_energy_with_fermi_level_in_mid_gap_eV": 0.91, "growth_for_these_energies": {"favours_the_defect": "most", "chemical_potentials_from_elements_at_0_K_eV": {"Ag": -0.16, "Ga": -1.8}, "in_equilibrium_with": ["solid Ag₉GaSe₆ from the Materials Project", "solid AgSe₂ (structure by analogy)"]}, "opposite_growth": {"chemical_potentials_from_elements_at_0_K_eV": {"Ag": 0.0, "Ga": -0.77}, "in_equilibrium_with": ["elemental Ag", "solid Ga₂Se₃ from the Materials Project"], "adds_to_formation_energy_eV": 0.87}, "unpaired_electrons": {"0": null, "-1": 1, "-2": 0}}, "ground_state": {"method": "r²SCAN+rVV10", "program": "our DFT code", "energy_above_hull_meV_per_atom": 0, "magnetic_order": "none"}, "notes_on_the_results": {"notes": ["Aligned by the mean electrostatic potential, HSE06's valence-band top lies 0.35 eV below r²SCAN+rVV10's, and its conduction-band bottom 0.27 eV above r²SCAN+rVV10's, whose gap is 0.82 eV with the supercell's settings. Unless it is said below, a deep level stays put while those edges move, so its depth changes by that edge's shift.", "It isn't clear whether one of its orbitals shifts with a band edge from r²SCAN to HSE06, which leaves its acceptor level (between 0.24 and 0.59 eV above the valence-band top) unsettled.", "At a charge of −2, it has 4 Se at 2.56 to 2.59 Å, where Ga had 4 Se at 2.41 Å. At a charge of −1, with one unpaired electron and 40% of the atoms' spin on two Se and one Ag, it has 4 Se at 2.56 to 2.59 Å, where Ga had 4 Se at 2.41 Å. At a charge of 0, with two unpaired electrons and 45% of the atoms' spin on one Ag and four Se, it has 4 Se at 2.56 Å, where Ga had 4 Se at 2.41 Å.", "At a charge of 0 the defect can capture an electron from the conduction-band bottom, which frees 0.85 eV. Its luminescence isn't settled, since its level (0/−1) turns on whether one of its orbitals moves with a band edge, which is in doubt, so these numbers are only for information. The atoms then move, by 2.1 amu^½ Å in mass-weighted distance, and give 0.09 eV to phonons, so the emission peaks at 0.76 eV. Of that relaxation, 0.05 eV is the correction for the cell's size, mostly for the ions' polarisation beyond it. The motion and its forces are only those within the cell. They relax too little within the cell for the phonons' energy to be told from noise, but by a classical estimate the band is 0.16 eV wide at half its height at 300 K. As it came, that energy is 20 meV, for a Huang–Rhys factor of 4.3, which is only for information. The two states' parabolas cross 1.6 eV up, which is the classical barrier to capture without light. Any error in HSE06's gap passes into these energies.", "Where Ag has a partly filled d or f shell, its levels are less sure, since r²SCAN misplaces such a shell. The spin isn't settled, since with no unpaired electrons the charge of 0 lies only about 0.06 eV higher than with two.", "These further numbers aren't settled. At a charge of −1 the search for a trapped hole found one that is bound by 1.00 eV, but only 18% of it lies on its leading atom. The distortion that traps the hole costs 0.11 eV, so that its light would peak at 0.33 eV.", "These numbers aren't settled, and are only for information. With the Fermi level at the valence-band top, the formation energy came out at 1.04 eV at a charge of 0. Counted from the valence-band top, the runs put the level (0/−1) at 0.59 eV.", "With the Fermi level at the valence-band top, the formation energy is 2.32 eV at a charge of +2. By these runs that charge is never stable, and in a larger cell the defect may not keep it.", "With the Fermi level less than 0.10 eV below the conduction-band bottom its energy is below zero, so it would form until it had pushed the Fermi level back.", "At a charge of +1, where it isn't stable, the last carriers may be the band's own, which only so small a cell holds near the defect. Each charge's spin was chosen at a k-point that splits degenerate levels, and in PBEsol unless another came close there, so a higher one may be the true one. Only the nearest neighbours are listed, so longer bonds may be left out.", "The remaining notes are on the crystal's structure and ground state.", "The crystal's relaxation began in space group Cc with 8 atoms in the primitive cell, and ended within 0.03 Å of the higher symmetry of space group I-42d.", "An estimate puts this formula's other structure higher. It rests on a stored DFT result in our DFT code's r²SCAN+rVV10."], "on_the_method": {"known_error": "This sort of defect wasn't checked systematically, but donors' levels deeper than 0.1 eV were 0.4 eV from measured ones on average, and anion vacancies' 0.6 eV; formation energies were 0.5 eV off for Schottky and Frenkel pairs, nearly all in halides, and a like calculation of neutral oxygen vacancies was 0.8 eV off."}}, "run_times": {"this_property": ["Our DFT code, r²SCAN single point, 2 runs (8 atoms): 10 s (60 k-points) and 26 s (200 k-points) on 4 vCPUs (AMD EPYC).", "Our DFT code, r²SCAN single point with band energies (8 atoms, 120 k-points, bands at 172 k-points): 15 s on 16 vCPUs (AMD EPYC).", "Our DFT code, r²SCAN single point with band energies, 2 runs (8 atoms): 17 s (5×5×5 k-mesh, bands at 4 k-points) and 19 s (120 k-points, bands at 5 k-points) on 4 vCPUs (AMD EPYC).", "Our DFT code, HSE06 single point with band energies (8 atoms, 75 k-points, bands at 3 k-points): 1.8 min on 16 vCPUs (AMD EPYC).", "Our DFT code, r²SCAN DFPT Γ-point phonons, permittivity and Born charges with their ground state (8 atoms, 120 k-points, further k-points of its own for the field's response): 1.8 min on 16 vCPUs (AMD EPYC).", "pydefect, finite-size charge corrections, 32 runs: 2 to 3 s each on 4 vCPUs, summing to 77 s.", "Its runs, timed or not, include those on the perfect crystal, and any on an element, but not those behind its hull of competing phases."]}}